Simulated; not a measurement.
{"formula": "Zr2ZnIn", "space_group": "P4/mmm", "property": "orbital make-up of the electronic states", "method": {"name": "r²SCAN, with Löwdin's projections of the states", "program": "our DFT code", "known_error": "In our tests on 61 crystals, our DFT code and VASP agreed within 0.05 eV on a centre and 1 point on a share nine times in ten, but another choice of orbitals often changes a share by 10 to 60% of itself, and typically moves a centre by 0.1 eV, or by 0.3 for an early metal's d and 0.7 for a metal's p."}, "notes": ["Our DFT code projects the states on free atoms' orbitals, made orthogonal by Löwdin's method, and our own script averages over energy, so counts and shares are approximate.", "A shell's centre is the mean energy of the middle 80% of its filled states, over all its element's atoms, and its marks are the means around their 10% and 90% points. Its count includes its share of the bonds, so a formally empty shell has one too.", "In our tests against measurement (in arXiv:1505.05245 and arXiv:2007.11150), r²SCAN put the d states of Zn and Cd 1.6 to 3.2 eV too high.", "Energies are from the Fermi level, and states are counted down to −17 eV. A shell may have gaps between its marks, so its centre is a mean and needn't be a level. Weight in a distant band can pull a mark far out, and the centre too.", "Densities of states are of both spins, and are converged to about 5%, except beside narrow peaks and in dips. Those at the Fermi level are averaged over about 0.1 eV, so beside a steep edge they take in its tail.", "The rest of the states lies in shells that aren't named, such as most elements' outer s, or in no orbital, as between the atoms. Most metals' empty p shells aren't projected on, so their neighbours' counts and shares take in part of that weight.", "These states are calculated without spin–orbit coupling, which would split In 5p."], "structure": {"cell": {"a": 3.098, "c": 8.377}, "sites": [["Zr", "2g", 0, 0, 0.2278], ["Zn", "1c", 0.5, 0.5, 0], ["In", "1d", 0.5, 0.5, 0.5]], "relaxed_in": "r²SCAN", "starting_structure": "a calculated one from the Alexandria database"}, "values": {"filled_shells": {"Zr 4d": {"electrons_per_atom": 3.3, "centre_eV": -1.55, "lower_mark_eV": -4.7, "upper_mark_eV": -0.2}, "Zn 3d": {"electrons_per_atom": 9.9, "centre_eV": -7.14, "lower_mark_eV": -7.3, "upper_mark_eV": -7.0}, "In 5s": {"electrons_per_atom": 1.1, "centre_eV": -6.13, "lower_mark_eV": -8.4, "upper_mark_eV": -2.9}, "In 5p": {"electrons_per_atom": 2.3, "centre_eV": -2.78, "lower_mark_eV": -6.6, "upper_mark_eV": -0.7}}, "states_at_the_fermi_level_per_eV_per_atom": 0.88, "mean_states_per_eV_per_atom_in_ranges_from_the_fermi_level": {"−1.5 to 0 eV": 0.83, "−0.3 to 0 eV": 0.86, "0 to 0.3 eV": 0.76, "0 to 1.5 eV": 0.51}, "shares_at_the_fermi_level_percent": {"Zr 4d": 81, "In 5p": 9, "Zn 3d": 1, "In 5s": 1, "the rest": 9}, "states_at_the_fermi_level_per_eV_per_atom_of_its_element": {"Zr 4d": 1.42, "Zn 3d": 0.025, "In 5s": 0.019, "In 5p": 0.31}}, "ground_state": {"method": "r²SCAN", "program": "our DFT code", "energy_above_hull_meV_per_atom": 40, "magnetic_order": "none"}, "notes_on_the_results": {"notes": ["Within 1.5 eV of the Fermi level the density of states, per eV and atom and averaged over about 0.1 eV, is highest (1.07) at −0.90 eV. It stays above half of that from −2.63 to +0.38 eV, which reaches beyond those 1.5 eV. Within 1.5 eV of the Fermi level it is lowest (0.37) at +0.90 eV."]}, "run_times": {"this_property": ["Our DFT code, r²SCAN single point with density of states (4 atoms, 605 k-points, 3,528-point k-mesh for the density of states): 18 s on 4 vCPUs (AMD EPYC)."]}}